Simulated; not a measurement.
{"formula": "Ho3NTe3", "space_group": "P2_1/c", "property": "band gap", "method": {"name": "HSE06, without phonons or spin–orbit coupling, but for the values that name the coupling", "program": "our DFT code", "known_error": "In our tests on six semiconductors with 4f electrons in the core, HSE06's gap was narrower than the measured one, mostly an edge of absorption, by 0.35 eV on average and by up to 0.6."}, "notes": ["Real 4f levels can lie within the gap, and absorb light below it.", "Coordinates of k are in the reciprocal axes of the conventional cell.", "The remaining notes are on the crystal's structure and ground state.", "Ho is calculated as trivalent, with its 4f electrons held in the core, so their moment and levels are left out. Its PAW file is pslibrary's, regenerated with an added f projector that was set by agreement with VASP.", "The ground state's values with spin–orbit coupling are our DFT code's without it, plus the changes that VASP finds in r²SCAN, since our DFT code can't add it with our PAW files that hold 4f electrons in the core."], "caution": "The crystal's structure or ground state is in some doubt; see the notes after the results.", "values": {"band_gap_eV": 1.73, "gap_type": "indirect", "valence_top_at": "Γ", "conduction_bottom_at": "zone-boundary point k = (0.5, 0, 0)", "least_direct_gap_eV": 1.78, "least_direct_gap_at": "Γ", "band_gap_with_spin_orbit_eV": 1.55, "least_direct_gap_with_spin_orbit_eV": 1.6}, "structure": {"cell": {"a": 8.016, "b": 11.828, "c": 8.572, "beta": 109.03}, "sites": [["Ho", "4e", 0.1019, 0.0229, 0.362], ["Ho", "4e", 0.2669, 0.7098, 0.1538], ["Ho", "4e", 0.3401, 0.0878, 0.795], ["N", "4e", 0.1737, 0.5351, 0.1236], ["Te", "4e", 0.0084, 0.234, 0.6881], ["Te", "4e", 0.2746, 0.519, 0.5851], ["Te", "4e", 0.4538, 0.1911, 0.5172]], "relaxed_in": "r²SCAN+rVV10", "starting_structure": "a calculated one from the Materials Project"}, "ground_state": {"method": "r²SCAN+rVV10", "program": "our DFT code", "energy_above_hull_meV_per_atom": 3, "band_gap_eV": 1.4, "band_gap_with_spin_orbit_eV": 1.22, "magnetic_order_without_4f_moments": "none"}, "notes_on_the_results": {"notes": ["The gap with spin–orbit coupling is HSE06's, less the 0.18 eV that the coupling takes from the gap in VASP's r²SCAN on this structure. That is only an estimate, and may be too wide, since VASP's band edges weren't searched for. The least direct gap with it is estimated in the same way. The coupling can't be added in our DFT code, since our PAW files with 4f electrons in the core are only scalar-relativistic.", "The remaining notes are on the crystal's structure and ground state.", "Learned potentials relaxed some other structures of this formula and put them higher, and DFT didn't calculate them, so one may still be lower.", "The ground state's band edges weren't searched for again with spin–orbit coupling, so its gap with that may be too wide."]}, "run_times": {"this_property": ["Our DFT code, HSE06 single point with band energies (28 atoms, 12 k-points, bands at 4 k-points): 6.9 min on 32 vCPUs (AMD EPYC)."]}}